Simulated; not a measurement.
{"formula": "LiYbW2O8", "space_group": "P2/c", "property": "relaxed structure and formation energy", "method": {"name": "r²SCAN", "program": "dft", "known_error": "On oxides and halides in our tests, it missed measured formation enthalpies by 0.07 eV per atom and volumes by 1% on average. Its competing phases and elements may have used any of our builds. Put on one zero, their energies agreed within 0.13 meV per atom in nine of ten, but about one magnetic run in fifty ended in another state."}, "notes": ["The values with spin–orbit coupling rest on a further run, with no atom moved and the spins started along c. All the others leave it out.", "The hull is built from a list of measured and predicted phases of these elements, in the same method. Most of those were relaxed by a learned potential and then loosely by DFT, which in a few left the potential's cell as it was.", "In our tests the cohesive energies of 22 transition metals missed by 0.4 eV per atom on average, and a compound carries its elements' errors in proportion.", "A label such as O1 counts that element's sites, in the structure's order.", "The formation energy is relative to bcc Li, fcc Yb, bcc W and O₂ molecules.", "r²SCAN binds trivalent Yb too weakly, by about 0.6 eV for each Yb atom beyond its usual error, and divalent YbCl₂ by 0.4, in our tests against measurement. It also puts Yb's filled 4f levels too high, which narrows the gap of a compound of divalent Yb or closes it.", "Beside the open 4f shell of trivalent Ce, Eu or Yb, the gap in r²SCAN usually opens at the 4f levels, and was 4 to 8 times too narrow in our tests on five oxides.", "With spin–orbit coupling a gap in r²SCAN is usually too narrow, so it needn't be nearer the real one than the gap without.", "r²SCAN can choose the wrong magnetic order, or give one to a crystal that really has none."], "caution": "Some of these results are doubtful; see the notes after them.", "values": {"formation_energy_eV_per_atom": -2.651, "energy_above_hull_meV_per_atom": 0, "cohesive_energy_eV_per_atom": 6.17, "band_gap_eV": 1.02, "gap_is_direct": true, "least_direct_gap_eV": 1.02, "density_g_per_cm3": 7.83, "volume_Å3_per_atom": 11.94, "magnetic_order": "antiferromagnetic", "kind_of_order_is_decided_in_this_method": false, "net_moment_μB_per_formula_unit": 0.0, "formation_energy_with_spin_orbit_eV_per_atom": -2.651, "band_gap_with_spin_orbit_eV": 0.84, "dimensions_of_bonding": 3, "is_polar": false, "nearest_neighbours_Å": {"W–O": 1.78, "Li–O": 2.03, "Yb–O": 2.19}, "neighbours": {"Li": "6 O (2 at 2.03, 2 at 2.10 and 2 at 2.66 Å) [LiO₆ octahedron, uneven bonds, angles 72 to 119°; 2 more O at 3.04 Å]", "Yb": "6 O (2 at 2.19, 2 at 2.20 and 2 at 2.30 Å) [YbO₆ octahedron, angles 76 to 112°; 2 more O at 3.09 Å]", "W": "6 O at 1.78 to 2.26 Å [WO₆ octahedron, uneven bonds, angles 72 to 103°]", "O1": "2 W at 1.98 and 2.08 Å and 1 Yb at 2.19 Å", "O2": "1 W at 1.78 Å, 1 Li at 2.10 Å and 1 Yb at 2.30 Å", "O3": "1 W at 1.79 Å, 1 Yb at 2.20 Å and 1 Li at 2.66 Å", "O4": "2 W at 1.84 and 2.26 Å and 1 Li at 2.03 Å"}, "shortest_distances_of_other_pairs_Å": {"W–W": 3.27, "Li–W": 3.35, "Li–Yb": 3.47, "Yb–W": 3.62}, "lowest_mixture_of_other_formulas": [{"formula": "Li2W2O7", "space_group": "P-1", "share_of_atoms": 0.458, "formation_energy_eV_per_atom": -2.385, "structure_is_from": "the Materials Project"}, {"formula": "Yb2WO6", "space_group": "P2/c", "share_of_atoms": 0.375, "formation_energy_eV_per_atom": -3.071, "structure_is_from": "the Materials Project"}, {"formula": "WO3", "space_group": "Pbcn", "share_of_atoms": 0.167, "formation_energy_eV_per_atom": -2.313, "structure_is_from": "the Materials Project"}], "energy_above_that_mixture_meV_per_atom": -20}, "measured": ["Measured: density 7.89 g/cm³ (single crystal, X-ray density).", "Measured: volume 11.82 Å³/atom (diffraction)."], "structure": {"cell": {"a": 4.964, "b": 5.864, "c": 10.839, "beta": 114.73}, "sites": [["Li", "2e", 0, 0.2306, 0.25], ["Yb", "2f", 0.5, 0.8161, 0.25], ["W", "4g", 0.2654, 0.32, 0.0159], ["O", "4g", 0.1552, 0.3936, 0.5976], ["O", "4g", 0.2267, 0.1262, 0.1336], ["O", "4g", 0.2821, 0.1356, 0.8876], ["O", "4g", 0.3466, 0.4071, 0.3881]], "relaxed_in": "r²SCAN", "before_relaxation": {"source": "a calculated one from the Materials Project", "space_group": "P2/c", "cell": {"a": 5.362, "b": 5.881, "c": 10.714, "beta": 111.95}, "sites": [["Li", "2e", 0, 0.0992, 0.25], ["Yb", "2f", 0.5, 0.8056, 0.25], ["W", "4g", 0.234, 0.3196, 0.006], ["O", "4g", 0.1401, 0.3846, 0.5952], ["O", "4g", 0.2338, 0.1336, 0.1397], ["O", "4g", 0.2622, 0.1169, 0.8841], ["O", "4g", 0.3909, 0.43, 0.4007]]}}, "notes_on_the_results": {"notes": ["DFT reaches this structure both by itself and after a learned potential has taken the relaxation's first steps. No distortion of lower symmetry was looked for, except any that an order of spins or orbitals brings, so the crystal may be unstable against one.", "The crystal's relaxation moved far from the starting structure.", "Through its 6 O, Li shares edges with 2 Yb, and corners with 8 W. Through its 6 O, Yb shares edges with 2 Li, and corners with 8 W. Through its 6 O, W shares edges with 2 W, and corners with 4 Li and 4 Yb.", "The magnetic order is undecided, since the lowest states are too close to rank with confidence.", "A distortion to a lower symmetry strains the crystal by up to 0.6% and shifts atoms by up to 0.03 Å, which is averaged out in the structure that is given.", "The band gap is direct, at the zone-boundary point k = (0.5, 0, −0.5). The conduction bands are as low at the zone-boundary point k = (0.5, 0, 0), to within 0.01 eV. Here k is in the reciprocal axes of the conventional cell."]}, "run_times": {"relaxation_and_ground_state": ["The learned potential PET-MAD, first guess at the structure, which DFT may not use (24 atoms): 14 s on 4 vCPUs (AMD EPYC).", "r²SCAN single point, 2 runs (24 atoms): 18 s (72 k-points, light settings) and 28 s (36 k-points, spin-polarised) on 4 vCPUs (AMD EPYC).", "r²SCAN single point, 31 runs (spin-polarised): from 12 s (24 atoms, 72 k-points, light settings) to 1.7 min (48 atoms, 64 k-points) on 16 vCPUs (AMD EPYC), summing to 17 min.", "r²SCAN relaxation, 8 runs (spin-polarised): from 17 s (24 atoms, 72 k-points, 2 steps) to 2.7 min (48 atoms, 84 k-points, 2 steps) on 16 vCPUs (AMD EPYC), summing to 9.9 min.", "r²SCAN single point with band energies, 3 runs (24 atoms, spin-polarised): from 21 s (24 k-points, bands at 14 k-points) to 1.9 min (144 k-points, bands at 140 k-points) on 16 vCPUs (AMD EPYC), summing to 3.6 min.", "r²SCAN+SOC single point with band energies, 2 runs (24 atoms, 24 k-points): 67 s (bands at 14 k-points) and 76 s (with a search for the band edges over many further k-points) on 16 vCPUs (AMD EPYC).", "Together these used 8.7 vCPU-hours."]}}